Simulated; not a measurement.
{"reaction": "[VOF₂(H₂O)₃] + e⁻ ⇌ [VF₂(OH)₂(H₂O)₂]⁻", "what": "Reduction of V(IV) with 2 × fluoride, at a net charge of 0, to V(III), with no proton", "ligand": {"name": "fluoride", "as_a_neutral_molecule": "HF", "SMILES_without_its_movable_protons,_and_with_its_donors_numbered": "[F-:1]"}, "about": "An equilibrium in water at 25 °C and infinite dilution, of the sort that decides what wet etches, cleans and polishes dissolve and keep in solution. A complex here has one central atom, and is given in its lowest form found, with whatever number of bound waters that has. Ions and ligands are crossed to fill series, so many of these species would really precipitate, polymerise or react further, or form too slowly to be seen, and none of that is considered.", "series": ["Reduction of M(IV) with 2 × fluoride, at a net charge of 0, to M(III), with no proton", "Reduction of V(IV) with 2 × L, at a net charge of 0, to V(III), with no proton", "Reduction of V(IV) with n × fluoride, at a net charge of +2 − n, to V(III), with no proton", "Reduction of V(IV) with 2 × fluoride, at a net charge of q, to V(III), with no proton"], "method": {"solvent": "There are two models of the water, both inside a continuum. The fuller one gives each solute 12 explicit outer waters, beyond any that are bound to its centre. The other has no outer waters. The continuum has no hydrogen bonds, and hydrates small or highly charged ions too weakly, so without outer waters a reaction that neutralises charge is often too favourable by many powers of ten.", "structures": "The learned potential OrbMol-v2, with a cheap continuum and corrections from DFT, searched the number of bound waters, the donors, the protons' places, the shape and the conformation. The lowest forms were then relaxed in B3LYP-D4 by PySCF, in C-PCM water with SMD's radii, with def2-SVP on H to F, def2-TZVP on heavier atoms (less the main groups' f functions), and diffuse functions on N, chalcogens and halogens. They were ranked by their free energy in ωB97M-V, the main method, less 8 kJ/mol for each bound water, which is our estimate of its gain from outer waters. The lowest was given outer waters, as were any close second and any likely form with one or two more bound waters, which may last only among outer ones. The lowest of those was then taken, by that method and the potential's vibrations, or by DFT's own where those were in doubt. It's used in every method. The model with no outer waters uses the form from which that cluster was begun, which needn't be its own lowest. Except under its clusters, a species is described below as it is with no outer waters.", "outer_waters": "The learned potential searched about 250 arrangements of the outer waters on that form, and B3LYP-D4 relaxed the whole of the likeliest cluster in which the solute keeps its protons and ligands. Its vibrations are from one-sided differences of DFT's forces, less the potential's estimate of their anharmonic error. A solute X has the chemical potential of X(H₂O)₁₂, less that of (H₂O)₁₂ at a twelfth of the liquid's concentration. One minimum so stands for the liquid's many arrangements. Bound waters may come off as it relaxes, which leaves more than 12 outer ones, and those further ones are subtracted at water's own chemical potential. The solute's conformation isn't searched again among the waters, so it may keep an inner hydrogen bond that they would really open. A free ligand, or an ion with only water's ligands, usually has the mean of two or three independent searches. Any CCSD(T) value with outer waters is ωB97M-V's, plus what CCSD(T) changes in the reaction without them, in which each proton is for this counted as H₃O⁺ less H₂O. There is none if a species has another form among the waters.", "free_energies": "All methods share the terms for nuclear motion: a rigid rotor with B3LYP-D4's unscaled harmonic vibrations, from differences of its forces, with Grimme's free-rotor entropy for modes under about 100 cm⁻¹. Small imaginary wavenumbers, which waters' nearly free turns often give, count as real. The terms include the spin's multiplicity and the symmetry number, which for a complex and its clusters is that of its donors on the nearest ideal polyhedron, halved if it's chiral and its ligand isn't. A linear complex has the whole molecule's, if that is larger. Other forms, conformers and orbital degeneracy aren't counted. Solutes are at 1 mol/L, and water is the pure liquid.", "stand_ins": "So it searched again, with a closed-shell element standing in for the centre, for the forms and outer waters of [VF₂(OH)₂(H₂O)₂]⁻. DFT relaxed both results with the real element, and the second was taken if it was clearly lower or a new form.", "energies": "Final energies are single points by PySCF, in the def2-TZVPD basis with density fitting, in SMD's continuum of water at 25 °C, with SMD18's radii for Br and I and at least 2 Å for each metal. Elements past Kr have def2's scalar-relativistic core potentials, and there is no other relativity, no spin–orbit coupling and no counterpoise correction. The second continuum is C-PCM, with 1.2 times the van der Waals radii (1.32 Å for H, and at least 2.4 Å for metals) and no surface tensions. The values in a vacuum are on the same structures. There most ions with two or more negative charges don't bind their last electrons, which only the basis holds in. Open shells are unrestricted. Several fillings of the centre's open shell were tried where its levels lie close.", "water": "With outer waters, a water molecule's chemical potential is the step from (H₂O)₁₂ to (H₂O)₁₃, by the means of about 16 searches of each. Without them, it's that of one molecule in the continuum, at 55.34 mol/L.", "protons": "With outer waters, the proton's chemical potential is calculated, as the step from (H₂O)₁₂ to H⁺(H₂O)₁₂. Without them it isn't calculated: its hydration free energy is −1112.5 kJ/mol, which Tissandier and colleagues derived from measurements (as given by Kelly, Cramer and Truhlar, J. Phys. Chem. B 111, 408).", "electrons": "The electron is at the standard hydrogen electrode, with H₂ gas at 1 bar calculated in the same method.", "properties": "Charges, spins and Wiberg's bond orders are of ωB97M-V's orbitals in SMD, in intrinsic atomic orbitals that are built on the free atoms' Hartree–Fock orbitals. The frontier levels are that calculation's too, where the lowest empty one is often a diffuse state, and the dipole is about the centre of mass.", "tests": "Of 464 species that were searched again with twice the starts, 13 came out over 14 kJ/mol lower with outer waters, which is 2.5 powers of ten in a constant, and 13 as much higher. The largest fall was 25 kJ/mol. Of 925 searches of outer waters on ions that had several, 1 ended over 25 kJ/mol above their middle one, or the lower of two. Such a stray is left out, but wouldn't be noticed in a complex with a ligand, which nearly always has only one. In 189 reactions with no outer waters, ωB97M-V/def2-QZVPPD was 2.9 kJ/mol from the main method on average (4.2% of their free energies' mean size). In 189 reactions with no outer waters, ωB97M-V by Psi4 was 0.9 kJ/mol from the main method on average (1.3% of their free energies' mean size).", "runs": "The runs below include those on rival forms, whose warnings needn't apply to the forms that are used."}, "results": [{"model": "with 12 outer waters", "equation": "[VOF₂(H₂O)₃] + e⁻ ⇌ [VF₂(OH)₂(H₂O)₂]⁻", "known_error": "Against 76 potentials that were measured, or follow from measured constants, ωB97M-V's values with 12 outer waters were 0.20 V off on average (34% of their mean size), with a mean error of +0.12. The other methods' average misses were: PBE0-D3(BJ) 0.19, r²SCAN-D4 0.31, CCSD(T) 0.08 (on 12). Between like-charged cases that differ only in the ion or the ligand, the 104 changes were off by 35% of their measured mean size, and 96% of the 83 of 0.2 V or more had the right sign. Within one oxidation state, the 46 changes were off by 14% of their measured mean size, and 100% of the 35 of 0.2 V or more had the right sign. The check of ωB97M-V, whose marks were 0.3 V, 50% and 85%, was passed. For the 5 with this case's charges, the mean error was +0.05, with a standard deviation of 0.33. For the 3 with this ion, the mean error was +0.43. Too few have this ligand to give an error for those.", "scatter": "Independent searches of one solute's outer waters scatter by about 6 kJ/mol, which here is a standard deviation of about 0.08 in the value.", "standard potential against the hydrogen electrode, in V": {"ωB97M-V": 0.16, "PBE0-D3(BJ)": 0.12, "r²SCAN-D4": -0.27}, "agreement": "The 3 methods differ in sign, and span 0.43, or 269% of ωB97M-V's value. They share the structures and the model of the water, whose errors aren't in that spread."}, {"model": "with no outer waters", "equation": "[VOF₂(H₂O)₃] + e⁻ ⇌ [VF₂(OH)₂(H₂O)₂]⁻", "known_error": "Against 76 potentials that were measured, or follow from measured constants, ωB97M-V's values with no outer waters were 0.47 V off on average (83% of their mean size), with a mean error of +0.43. The other methods' average misses were: PBE0-D3(BJ) 0.36, r²SCAN-D4 0.27, LC-ωPBE-D3(BJ) 0.44, CCSD(T) 0.29 (on 12). Between like-charged cases that differ only in the ion or the ligand, the 104 changes were off by 29% of their measured mean size, and 99% of the 83 of 0.2 V or more had the right sign. Within one oxidation state, the 46 changes were off by 18% of their measured mean size, and 100% of the 35 of 0.2 V or more had the right sign. The check of ωB97M-V, whose marks were 0.3 V, 50% and 85%, was missed. For the 5 with this case's charges, the mean error was +0.32, with a standard deviation of 0.23. For the 3 with this ion, the mean error was +0.51. Too few have this ligand to give an error for those.", "standard potential against the hydrogen electrode, in V": {"ωB97M-V": -0.01, "PBE0-D3(BJ)": -0.28, "r²SCAN-D4": -0.66, "LC-ωPBE-D3(BJ)": -0.21}, "agreement": "The 4 methods agree in sign, and span 0.65. They share the structures and the model of the water, whose errors aren't in that spread.", "in_another_continuum": {"ωB97M-V in C-PCM": -0.08}}], "free_energy's_parts_kJ_per_mol, with H₂ as the reductant": {"ωB97M-V energy in a vacuum": 1372.1, "ωB97M-V SMD solvation": -229.4, "the protons' cited hydration": -1112.5, "B3LYP-D4 nuclear motion, with spin and symmetry": -29.0, "total with no outer waters": 1.2, "ωB97M-V change to the model with outer waters": -16.8, "total with 12 outer waters": -15.6}, "second_search": {"about": "The species were searched again, with twice the starts and other random numbers, and their outer waters once more. The record's other values are the first search's.", "equation": "[VOF₂(H₂O)₂] + H₂O + e⁻ ⇌ [VF₂(OH)₂(H₂O)₂]⁻", "ωB97M-V's standard potential against the hydrogen electrode, in V": {"with 12 outer waters": 0.12, "with no outer waters": -0.12}, "ωB97M-V_free_energy_above_the_first_search's_form_with_no_outer_waters_kJ_per_mol": {"[VOF₂(H₂O)₃]": -9.1, "[VF₂(OH)₂(H₂O)₂]⁻": 1.5}}, "species": [{"species": "[VOF₂(H₂O)₃]", "spin": "doublet", "spins_tried": ["doublet"], "ωB97M-V_⟨S²⟩": 0.763, "coordination_number": 6, "shape": "distorted octahedral", "opposite_each_other": ["F and F", "H₂O and H₂O", "H₂O and O"], "bonds_to_the_centre": [{"donor": "F", "B3LYP-D4_lengths_Å": [1.881, 1.881], "ωB97M-V_bond_orders": [0.51, 0.51]}, {"donor": "O", "B3LYP-D4_lengths_Å": [1.595], "ωB97M-V_bond_orders": [2.02]}, {"donor": "H₂O", "B3LYP-D4_lengths_Å": [2.081, 2.082, 2.415], "ωB97M-V_bond_orders": [0.31, 0.31, 0.12]}], "ωB97M-V_charges_e": {"V": 1.48, "F, on average": -0.67, "O": -0.58, "H₂O, on average": 0.15}, "ωB97M-V_spin_on_the_centre": 1.08, "most_positive_proton": {"on": "O", "ωB97M-V_charge_e": 0.44, "B3LYP-D4_bond_length_Å": 0.972}, "ωB97M-V_levels_eV": {"highest filled": -9.583, "lowest empty": 0.583}, "ωB97M-V_dipole_D": 10.21, "ωB97M-V_SMD_solvation_energy_kJ_per_mol": -153.9, "B3LYP-D4_zero_point_energy_kJ_per_mol": 211.2, "symmetry_number": 2, "searched": {"relaxations by the learned potential": 132, "constitutions ranked by DFT": 12, "forms that DFT began to relax": 6}, "other_forms": [{"form": "[VOF₂(H₂O)₂]", "spin": "doublet", "shape": "trigonal bipyramidal", "donors": {"F": 2, "H₂O": 2, "O": 1}, "free_energy_above_it_with_no_outer_waters_kJ_per_mol": {"ωB97M-V": -7.9, "PBE0-D3(BJ)": -13.7, "r²SCAN-D4": -7.6, "LC-ωPBE-D3(BJ)": -12.7}}], "B3LYP-D4_harmonic_wavenumbers_cm⁻¹": "76 88 110 116 138 142 160 167 181 188 234 266 270 324 347 385 442 460 463 505 525 628 672 1013 1563 1574 1580 3735 3736 3766 3809 3810 3846", "B3LYP-D4_atoms_Å": "V 0.000 0.000 0.000; F 1.269 0.946 1.015; F -1.757 -0.534 -0.408; O 0.881 -0.744 -1.102; O -1.338 1.108 1.678; O 0.030 -1.478 1.465; O -0.368 1.761 -1.048; H -0.979 1.963 1.962; H -2.240 1.296 1.375; H -0.836 -1.845 1.712; H 0.473 -1.240 2.298; H -0.007 2.574 -0.655; H -1.300 1.946 -1.254", "forms_compared_with_outer_waters": {"about": "Each is from its own search, and as DFT left it. Their free energies are by ωB97M-V and the learned potential's vibrations, and are unsure by about 10 kJ/mol. ", "forms": [{"form": "[VOF₂(H₂O)₃]", "spin": "doublet", "shape": "octahedral", "donors": {"F": 2, "O": 1, "H₂O": 3}, "free_energy_kJ_per_mol": 0}, {"form": "[VOF₂(H₂O)₂]", "spin": "doublet", "shape": "trigonal bipyramidal", "donors": {"F": 2, "H₂O": 2, "O": 1}, "free_energy_kJ_per_mol": 19}]}, "its_clusters_with_outer_waters": [{"hydrogen_bonds_given_to_the_outer_waters": 4, "hydrogen_bonds_taken_from_them": 5, "ωB97M-V_charge_on_them_e": 0.1, "B3LYP-D4_bonds_to_the_centre_Å": {"F": [1.907, 1.927], "O": [1.59], "H₂O": [2.021, 2.052, 2.49]}, "ωB97M-V_chemical_potential_less_that_with_no_outer_waters_kJ_per_mol": -19.5}], "the_first_cluster's_B3LYP-D4_atoms_Å": "V 0.000 0.000 0.000; F 1.790 0.230 0.617; F -1.860 0.462 -0.203; O 0.101 -1.332 -0.863; O -0.148 2.105 1.322; O -0.435 -0.762 1.821; O 0.445 1.370 -1.462; H 0.422 2.774 0.907; H -1.041 2.481 1.284; H -1.237 -0.433 2.324; H 0.313 -0.793 2.491; H 1.036 2.140 -1.228; H -0.355 1.736 -1.920; O -2.456 0.158 3.284; H -2.966 0.761 2.688; H -3.085 -0.529 3.551; O 3.359 2.312 1.262; H 3.343 2.585 2.213; H 2.767 1.531 1.188; O 4.234 2.428 -2.479; H 4.743 2.024 -1.744; H 3.466 2.833 -2.027; O 1.354 -0.714 3.767; H 2.317 -0.750 3.549; H 1.173 0.228 3.982; O 2.084 3.385 -0.846; H 1.760 4.295 -0.774; H 2.556 3.180 0.003; O 5.435 1.300 -0.167; H 4.803 1.748 0.451; H 6.323 1.538 0.138; O -3.645 1.696 1.367; H -3.443 2.644 1.390; H -3.016 1.312 0.715; O 0.674 1.968 3.970; H 0.320 2.050 3.053; H -0.038 2.262 4.558; O 3.217 2.962 3.913; H 3.235 3.915 4.086; H 2.275 2.692 4.037; O -1.991 2.005 -2.431; H -2.252 1.487 -1.640; H -2.298 2.908 -2.255; O 4.140 -1.112 0.465; H 3.238 -0.732 0.400; H 4.720 -0.370 0.186; O 4.066 -0.809 3.208; H 4.406 0.084 3.371; H 4.162 -0.938 2.230"}, {"species": "[VF₂(OH)₂(H₂O)₂]⁻", "spin": "triplet", "spins_tried": ["triplet"], "ωB97M-V_⟨S²⟩": 2.007, "coordination_number": 6, "shape": "distorted octahedral", "opposite_each_other": ["F and H₂O", "F and OH", "H₂O and OH"], "bonds_to_the_centre": [{"donor": "F", "B3LYP-D4_lengths_Å": [1.94, 1.953], "ωB97M-V_bond_orders": [0.44, 0.43]}, {"donor": "OH", "B3LYP-D4_lengths_Å": [1.906, 1.922], "ωB97M-V_bond_orders": [0.68, 0.62]}, {"donor": "H₂O", "B3LYP-D4_lengths_Å": [2.197, 2.285], "ωB97M-V_bond_orders": [0.22, 0.18]}], "ωB97M-V_charges_e": {"V": 1.45, "F, on average": -0.73, "OH, on average": -0.6, "H₂O, on average": 0.11}, "ωB97M-V_spin_on_the_centre": 1.95, "most_positive_proton": {"on": "O", "ωB97M-V_charge_e": 0.428, "B3LYP-D4_bond_length_Å": 0.971}, "ωB97M-V_levels_eV": {"highest filled": -8.131, "lowest empty": 0.722}, "ωB97M-V_dipole_D": 11.32, "ωB97M-V_SMD_solvation_energy_kJ_per_mol": -383.3, "B3LYP-D4_zero_point_energy_kJ_per_mol": 202.8, "symmetry_number": 0.5, "searched": {"relaxations by the learned potential": 264, "constitutions ranked by DFT": 14, "forms that DFT began to relax": 12}, "other_forms": [{"form": "[VF₂(OH)₂(H₂O)]⁻", "spin": "triplet", "shape": "trigonal bipyramidal", "donors": {"F": 2, "OH": 2, "H₂O": 1}, "free_energy_above_it_with_no_outer_waters_kJ_per_mol": {"ωB97M-V": -9.9, "PBE0-D3(BJ)": -16.6, "r²SCAN-D4": -10.4, "LC-ωPBE-D3(BJ)": -15.3}}, {"form": "[VF₂(OH)₂]⁻", "spin": "triplet", "shape": "tetrahedral", "donors": {"F": 2, "OH": 2}, "free_energy_above_it_with_no_outer_waters_kJ_per_mol": {"ωB97M-V": 6.2, "PBE0-D3(BJ)": -5.1, "r²SCAN-D4": 11.7, "LC-ωPBE-D3(BJ)": -1.9}}], "B3LYP-D4_harmonic_wavenumbers_cm⁻¹": "79 92 119 136 151 152 166 194 198 214 227 236 273 297 315 396 407 442 448 503 516 547 567 658 690 1558 1566 3752 3755 3789 3792 3830 3834", "B3LYP-D4_atoms_Å": "V 0.000 0.000 0.000; F -0.003 -0.089 -1.951; F -0.584 1.847 0.108; O -0.132 -1.898 0.269; O -2.280 -0.136 -0.067; O -0.023 0.116 2.194; O 1.880 0.301 0.076; H -0.443 -2.378 -0.513; H -2.671 -0.759 0.566; H 2.286 0.263 -0.803; H -0.428 -0.648 2.635; H -2.607 0.741 0.194; H -0.508 0.891 2.521", "forms_compared_with_outer_waters": {"about": "Each is from its own search, and as DFT left it. Their free energies are by ωB97M-V and the learned potential's vibrations, and are unsure by about 10 kJ/mol. ", "forms": [{"form": "[VF₂(OH)₂(H₂O)₂]⁻", "spin": "triplet", "shape": "octahedral", "donors": {"F": 2, "OH": 2, "H₂O": 2}, "free_energy_kJ_per_mol": 0}, {"form": "[VF₂(OH)₂(H₂O)]⁻", "spin": "triplet", "shape": "trigonal bipyramidal", "donors": {"F": 2, "OH": 2, "H₂O": 1}, "free_energy_kJ_per_mol": 16}]}, "its_clusters_with_outer_waters": [{"hydrogen_bonds_given_to_the_outer_waters": 4, "hydrogen_bonds_taken_from_them": 7, "ωB97M-V_charge_on_them_e": -0.3, "B3LYP-D4_bonds_to_the_centre_Å": {"F": [1.94, 2.008], "OH": [1.916, 1.947], "H₂O": [2.104, 2.206]}, "ωB97M-V_chemical_potential_less_that_with_no_outer_waters_kJ_per_mol": -43.3}], "the_first_cluster's_B3LYP-D4_atoms_Å": "V 0.000 0.000 0.000; F -0.309 -0.168 -1.978; F -0.343 1.907 -0.095; O -0.159 -1.936 0.129; O -2.183 0.019 0.318; O 0.217 0.167 2.087; O 1.905 0.116 -0.165; H -0.109 -2.369 -0.737; H -2.481 -0.817 0.760; H 2.290 -0.055 -1.050; H -0.183 -0.541 2.652; H -2.457 0.747 0.897; H -0.012 1.041 2.500; O 1.116 1.501 -3.476; H 0.518 0.895 -2.975; H 1.219 2.270 -2.869; O -2.124 -1.892 -2.810; H -2.586 -1.457 -3.542; H -1.460 -1.229 -2.489; O -3.856 -3.157 -1.089; H -3.835 -4.089 -1.351; H -3.233 -2.703 -1.710; O 1.311 -3.096 2.055; H 0.783 -2.744 1.287; H 2.088 -2.492 2.069; O -2.505 -2.505 1.242; H -3.068 -2.843 0.507; H -1.595 -2.448 0.836; O 3.100 2.421 0.377; H 4.049 2.246 0.458; H 2.665 1.530 0.222; O 1.884 3.949 2.276; H 2.365 3.379 1.622; H 2.522 4.110 2.987; O -0.303 2.582 3.157; H 0.496 3.102 2.880; H -0.268 2.561 4.125; O 3.313 -1.145 1.758; H 4.119 -1.485 1.340; H 2.820 -0.679 1.026; O 1.260 3.481 -1.498; H 0.593 2.961 -0.985; H 2.085 3.296 -1.006; O -0.719 -1.954 3.539; H 0.028 -2.467 3.139; H -1.497 -2.230 3.021; O 3.170 -0.152 -2.735; H 2.519 0.501 -3.099; H 4.009 0.331 -2.686"}], "run_times": ["a search by a learned potential (OrbMol-v2, with a cheap continuum), with single points and forces by B3LYP-D4 in C-PCM water in PySCF, 2 runs (13 atoms): 225 to 293 s each on 8 vCPUs (Intel Xeon).", "relaxation of the likeliest forms by B3LYP-D4 in C-PCM water, in PySCF, 6 runs (13 atoms): 278 to 813 s each on 8 vCPUs (AMD EPYC, Intel Xeon).", "a search by a learned potential (OrbMol-v2, with a cheap continuum), with single points by B3LYP-D4 in C-PCM water in PySCF (3 atoms): 18 s on 8 vCPUs (AMD EPYC).", "relaxation of the likeliest forms by B3LYP-D4 in C-PCM water, in PySCF (3 atoms): 17 s on 4 vCPUs (AMD EPYC).", "vibrations by B3LYP-D4 in C-PCM water, in PySCF, 8 runs (2 to 10 atoms): 5 to 327 s each on 4 vCPUs (AMD EPYC).", "def2-TZVPD single points in PySCF, in four functionals in SMD water, and in ωB97M-V also in C-PCM and a vacuum, 19 runs (2 to 13 atoms): 5 to 411 s each on 4 vCPUs (AMD EPYC).", "vibrations by B3LYP-D4 in C-PCM water, in PySCF, 4 runs (13 atoms): 165 to 202 s each on 16 vCPUs (AMD EPYC, Intel Xeon).", "a search of outer waters by a learned potential (OrbMol-v2, with a cheap continuum), 8 runs (46 to 49 atoms): 465 to 866 s each on 32 vCPUs (AMD EPYC, Intel Xeon).", "relaxation with outer waters by B3LYP-D4 in C-PCM water, in PySCF, 12 runs (46 to 49 atoms): 825 to 1,895 s each on 16 vCPUs (AMD EPYC, Intel Xeon).", "def2-TZVPD single points in PySCF, in three functionals in SMD water, 8 runs (46 to 49 atoms): 948 to 1,478 s each on 16 vCPUs (AMD EPYC).", "vibrations with outer waters by B3LYP-D4 in C-PCM water, in PySCF, 11 runs (46 to 49 atoms): 1,159 to 2,277 s each on 32 vCPUs (AMD EPYC, Intel Xeon).", "a search by a learned potential (OrbMol-v2, with a cheap continuum and a closed-shell stand-in for the centre), with single points and forces by B3LYP-D4 in C-PCM water in PySCF (13 atoms): 131 s on 8 vCPUs (Intel Xeon).", "a search of outer waters by a learned potential (OrbMol-v2, with a cheap continuum), with a closed-shell stand-in for the centre, 4 runs (46 to 49 atoms): 844 to 1,544 s each on 32 vCPUs (AMD EPYC, Intel Xeon).", "a search by a learned potential (OrbMol-v2, with a cheap continuum), with single points and forces by B3LYP-D4 in C-PCM water in PySCF, 2 runs (13 atoms): 170 to 183 s each on 16 vCPUs (Intel Xeon).", "a search by a learned potential (OrbMol-v2, with a cheap continuum and a closed-shell stand-in for the centre), with single points and forces by B3LYP-D4 in C-PCM water in PySCF (13 atoms): 149 s on 16 vCPUs (Intel Xeon).", "relaxation by B3LYP-D4 in C-PCM water, in PySCF (2 atoms): 17 s on 4 vCPUs (AMD EPYC)."]}